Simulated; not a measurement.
{"formula": "Cs3CeBi2S6", "space_group": "C2/m", "property": "orbital make-up of the electronic states", "method": {"name": "r²SCAN+rVV10, with Löwdin's projections of the states", "program": "our DFT code", "known_error": "In our tests on 61 crystals, our DFT code and VASP agreed within 0.05 eV on a centre and 1 point on a share nine times in ten, but another choice of orbitals often changes a share by 10 to 60% of itself, and typically moves a centre by 0.1 eV, or by 0.3 for an early metal's d and 0.7 for a metal's p."}, "notes": ["Our DFT code projects the states on free atoms' orbitals, made orthogonal by Löwdin's method, and our own script averages over energy, so counts and shares are approximate.", "A shell's centre is the mean energy of the middle 80% of its filled states, over all its element's atoms, and its marks are the means around their 10% and 90% points. Its count includes its share of the bonds, so a formally empty shell has one too.", "Energies are from the valence-band top, and states are counted down to −12 eV, or −17 for Cs 5p, Ce 5d, Bi 6s, Bi 6p and S 3p. A shell may have gaps between its marks, so its centre is a mean and needn't be a level. Weight in a distant band can pull a mark far out, and the centre too.", "The shares of the highest filled and the lowest empty state are means over any states that are degenerate with them. Those within 0.3 eV can differ, since a flatter band nearby can outweigh that state.", "The rest of the states lies in shells that aren't named, such as most elements' outer s, or in no orbital, as between the atoms. Most metals' empty p shells aren't projected on, so their neighbours' counts and shares take in part of that weight.", "The empty d shell of Cs isn't projected on, so the other atoms' shares take in part of that weight.", "The d shell of Ce is wide enough to take in part of the neighbours' states, so its weight in the filled states can be too high.", "These states are calculated without spin–orbit coupling, which would split Bi 6p, Ce 4f and Cs 5p, and could mix or swap the make-up of the band edges.", "The remaining notes are on the crystal's structure and ground state.", "r²SCAN leaves the 4f electron of trivalent Ce at the Fermi level, which can make an insulator a metal. A partly filled 4f shell has several states in r²SCAN, and a calculation can end in one that is up to 0.1 eV per atom above the lowest.", "The ground state's two gaps alone don't show whether spin–orbit coupling has inverted the bands.", "With spin–orbit coupling a gap in r²SCAN+rVV10 is usually too narrow, unless the bands are inverted, so it needn't be nearer the real one than the gap without.", "r²SCAN+rVV10 can choose the wrong magnetic order, or give one to a crystal that really has none."], "caution": "The crystal's structure or ground state is in some doubt; see the notes after the results.", "structure": {"cell": {"a": 7.263, "b": 12.58, "c": 8.389, "beta": 106.77}, "sites": [["Cs", "2a", 0, 0, 0], ["Cs", "4g", 0, 0.3328, 0], ["Ce", "2d", 0, 0.5, 0.5], ["Bi", "4h", 0, 0.1666, 0.5], ["S", "4i", 0.2277, 0, 0.6901], ["S", "8j", 0.2312, 0.3322, 0.6901]], "relaxed_in": "r²SCAN+rVV10", "starting_structure": "a calculated one from the Alexandria database"}, "values": {"filled_shells": {"Cs 5p": {"electrons_per_atom": 6.0, "centre_eV": -9.74, "lower_mark_eV": -10.3, "upper_mark_eV": -9.4}, "Ce 5d": {"electrons_per_atom": 1.7, "centre_eV": null, "lower_mark_eV": null, "upper_mark_eV": -2.2}, "Ce 4f": {"electrons_per_atom": 1.2, "centre_eV": -0.29, "lower_mark_eV": -2.4, "upper_mark_eV": 0.0}, "Bi 6s": {"electrons_per_atom": 2.0, "centre_eV": -11.09, "lower_mark_eV": -14.3, "upper_mark_eV": -4.0}, "Bi 6p": {"electrons_per_atom": 2.1, "centre_eV": null, "lower_mark_eV": null, "upper_mark_eV": -3.7}, "S 3p": {"electrons_per_atom": 4.9, "centre_eV": -3.12, "lower_mark_eV": -5.1, "upper_mark_eV": -2.1}}, "shares_within_0.3_eV_of_the_valence_band_top_percent": {"Ce 4f": 99}, "shares_within_0.3_eV_of_the_conduction_band_bottom_percent": {"Ce 4f": 63, "Bi 6p": 18, "S 3p": 10, "Ce 5d": 1, "the rest": 9}, "shares_of_the_highest_filled_state_percent": {"Ce 4f": 100}, "shares_of_the_lowest_empty_state_percent": {"Bi 6p": 54, "S 3p": 20, "Ce 4f": 2, "the rest": 23}, "other_spins_edge_below_the_valence_band_top_eV": 1.63, "other_spins_edge_above_the_conduction_band_bottom_eV": 0.01, "top_and_bottom_have_opposite_spins": true}, "ground_state": {"method": "r²SCAN+rVV10", "program": "our DFT code", "energy_above_hull_meV_per_atom": 0, "magnetic_order": "ferromagnetic", "kind_of_order_is_decided_in_this_method": false}, "notes_on_the_results": {"notes": ["Part of Ce 5d lies far down, among the s bands, which pull its lower mark down to −13.3 eV, and can pull its centre too, which comes out at −4.72 eV, so neither is given as a value.", "Part of Bi 6p lies far down, among the s bands, which pull its lower mark down to −12.6 eV, and can pull its centre too, which comes out at −5.27 eV, so neither is given as a value.", "The highest energy at which Cs 5p holds most of the states is −9.14 eV, and the next band begins 3.90 eV above that.", "The remaining notes are on the crystal's structure and ground state.", "The magnetic order is undecided, since the lowest states are too close to rank with confidence. The spins lie 7.3 Å or more apart and hardly couple, so they would be paramagnetic at all but the lowest temperatures.", "Beside the open 4f shell of trivalent Ce, the gap in r²SCAN+rVV10 usually opens at the 4f levels, and one of this size was typically a third of HSE06's in our tests."]}, "run_times": {"this_property": ["Our DFT code, r²SCAN+rVV10 single point with density of states (12 atoms, 100 k-points, 567-point k-mesh for the density of states, spin-polarised): 95 s on 16 vCPUs (Intel Xeon)."]}}